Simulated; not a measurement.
{"formula": "Y3FeCo6Ni2", "space_group": "R-3m", "property": "electric field gradients and quadrupole couplings", "method": {"name": "r²SCAN", "program": "dft", "known_error": "In our tests on 74 crystals, none a known magnet or with a U, 83 quadrupole couplings lay typically 10% from the measured ones, but small ones can be far off, and in four salts with nearly degenerate d orbitals Fe's Mössbauer splittings were mostly 1.6 to 3 times too large."}, "notes": ["The gradients are for atoms at rest. Vzz is the tensor's principal value of largest size. A coupling is the size of eQVzz/h, for the isotope's tabulated quadrupole moment Q (Stone, IAEA, INDC(NDS)-0833, 2021). A site's number counts its element's sites in the structure's order.", "The gradients are those of the magnetic state, whose order, uneven filling of the orbitals or slight distortion can give a site a gradient or an asymmetry that the structure's symmetry forbids. Where it makes a site's atoms differ, the largest is given. An NQR line leaves out the hyperfine field of that order, which would split it.", "The remaining notes are on the crystal's structure and ground state.", "r²SCAN puts the magnetic metals Cr, Fe and Co too low in energy beside many of their compounds, so one that has been made can seem unstable, most of all where that element is among its competing phases.", "r²SCAN can give a metal moments that are too large, or that the real one lacks, and can choose the wrong order."], "caution": "Some of these results are doubtful; see the notes after them.", "values": {"sites": {"Y1": {"Vzz_1e21_V_per_m2": 6.65, "asymmetry": 0.0}, "Y2": {"Vzz_1e21_V_per_m2": 0.24, "asymmetry": 0.0}, "Fe": {"Vzz_1e21_V_per_m2": -5.27, "asymmetry": 0.0}, "Co": {"Vzz_1e21_V_per_m2": -1.81, "asymmetry": 0.75, "Vzz_axis": "at 42° to its shortest bond (to Ni)", "isotope": "59Co", "quadrupole_coupling_size_MHz": 18.4, "highest_NQR_line_MHz": 3.7}, "Ni": {"Vzz_1e21_V_per_m2": null}}}, "structure": {"cell": {"a": 4.984, "c": 24.441}, "sites": [["Y", "3a", 0, 0, 0], ["Y", "6c", 0, 0, 0.1391], ["Fe", "3b", 0, 0, 0.5], ["Co", "18h", 0.1673, 0.8327, 0.2519], ["Ni", "6c", 0, 0, 0.3325]], "relaxed_in": "r²SCAN", "starting_structure": "a calculated one from the Open Quantum Materials Database"}, "ground_state": {"method": "r²SCAN", "program": "dft", "energy_above_hull_meV_per_atom": 88, "magnetic_order": "ferromagnetic"}, "notes_on_the_results": {"notes": ["In 10²¹ V/m², Vzz comes out as +0.16 (asymmetry 0.00) at Ni. That isn't given as a value, since it changes much with the k-points.", "By Löwdin's projections, Co's d orbitals hold 7.78 electrons, and dxy + dx²−y² − (dxz + dyz)/2 − dz² is +0.14, with z along the axis of Vzz. These counts move charge from anions to cations, so they compare only between sites with like neighbours, and to about 0.03 electron. A positive imbalance makes Vzz more positive, but uneven p orbitals, which aren't counted, often outweigh it.", "At Y1, Y2 and Fe, a coarser mesh of k-points may change the gradient by up to a quarter, or by 0.04 × 10²¹ V/m² where it is small."]}, "run_times": {"this_property": ["r²SCAN single point with electric field gradients, 2 runs (12 atoms, spin-polarised): 24 s (500 k-points) and 90 s (1,323 k-points) on 16 vCPUs.", "r²SCAN single point (12 atoms, 512 k-points, spin-polarised): 80 s on 16 vCPUs (Intel Xeon).", "Together these used 52 vCPU-minutes."]}}